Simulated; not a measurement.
{"series": "Capture at the levels of Lu_Hf–Li_i in monoclinic HfO₂", "what_changes": "the charge", "about": "These values are gathered from the members' own records, and the series may have further members that aren't given here. A pair of members is compared in the methods that have both. The methods disagree on it if two put it in opposite orders, each by more than any stated margin, and it's otherwise too close to tell if one is within that margin. Signs are counted likewise. A percentage is null where the mean size is within the margin. Agreement between methods doesn't show that they're right.", "quantities": [{"quantity": "the level above the valence band, in eV", "methods_and_checks": ["DFT, in supercells of 120 to 224 sites, with the screened hybrid HSE06, r²SCAN with 1/ε∞ of exact exchange (DD-r²SCAN), the middle-range hybrid HISS and plain r²SCAN. Each has its own band edges and its own curves, along the line between the two charges' minima. A small v is a vacancy. HSE06's levels passed their lab check, missing 55 measured ones, mostly in Si, Ge and GaN, by 0.13 eV on average (10% of the gap), while HISS's and r²SCAN's failed it. HSE06's differences within a host missed by 0.14 eV, nearly their own mean size, its only three in oxides were about 0.4 eV too shallow, and no gate oxide or silicon nitride was checked."], "members": [{"member": "(+1/0)", "note": "Its own record has further notes.", "HSE06": 0.28, "DD-r²SCAN": 0.76}, {"member": "(0/-1)", "note": "Its own record has further notes. It's outside the gap in r²SCAN.", "HSE06": 5.58, "DD-r²SCAN": 6.09, "HISS": 6.35, "r²SCAN": 4.71}, {"member": "(-1/-2)", "note": "Its own record has further notes. It's outside the gap in r²SCAN.", "HSE06": 5.56, "DD-r²SCAN": 6.12, "HISS": 6.34, "r²SCAN": 4.74}], "agreement": {"margin": 0.03, "all methods": {"on_each_member's_sign": {"agree": 3, "disagree": 0}, "on_each_pair's_order": {"disagree": 0}}, "DD-r²SCAN against HSE06": {"on_each_member's_sign": {"agree": 3, "disagree": 0}, "on_each_pair's_order": {"disagree": 0}, "mean_difference": 0.517, "mean_absolute_difference_as_percent_of_the_mean_size": 13.6, "mean_absolute_difference_in_changes_between_members_as_percent_of_their_mean_size": 1.5}, "HISS against HSE06": {"on_each_member's_sign": {"disagree": 0}, "on_each_pair's_order": {"agree": 0, "disagree": 0}, "mean_difference": 0.775, "mean_absolute_difference_as_percent_of_the_mean_size": 13.9, "mean_absolute_difference_in_changes_between_members_as_percent_of_their_mean_size": null}, "r²SCAN against HSE06": {"on_each_member's_sign": {"disagree": 0}, "on_each_pair's_order": {"agree": 0, "disagree": 0}, "mean_difference": -0.845, "mean_absolute_difference_as_percent_of_the_mean_size": 15.2, "mean_absolute_difference_in_changes_between_members_as_percent_of_their_mean_size": null}}}, {"quantity": "the mean of the two charges' relaxation energies, in eV", "methods_and_checks": ["DFT, in supercells of 120 to 224 sites, with the screened hybrid HSE06, r²SCAN with 1/ε∞ of exact exchange (DD-r²SCAN), the middle-range hybrid HISS and plain r²SCAN. Each has its own band edges and its own curves, along the line between the two charges' minima. A small v is a vacancy. These missed their lab check: 20 in HSE06, mostly in GaN, were too large by 0.17 eV on average (53% of their mean), as an offset and not a factor, though changes within a host were good to 28%."], "members": [{"member": "(+1/0)", "note": "Its own record has further notes. HSE06's and DD-r²SCAN's rest on an extended curve.", "HSE06": 1.09, "DD-r²SCAN": 1.27}, {"member": "(0/-1)", "note": "Its own record has further notes. HSE06's, DD-r²SCAN's, HISS's and r²SCAN's rest on an extended curve.", "HSE06": 0.91, "DD-r²SCAN": 1.02, "HISS": 1.03}, {"member": "(-1/-2)", "note": "Its own record has further notes. HSE06's and r²SCAN's rest on an extended curve.", "HSE06": 0.79, "DD-r²SCAN": 0.83, "HISS": 0.88}]}, {"quantity": "the classical barrier to capturing an electron, in eV, where the level is in the gap and the curves give one under 2.5", "methods_and_checks": ["DFT, in supercells of 120 to 224 sites, with the screened hybrid HSE06, r²SCAN with 1/ε∞ of exact exchange (DD-r²SCAN), the middle-range hybrid HISS and plain r²SCAN. Each has its own band edges and its own curves, along the line between the two charges' minima. A small v is a vacancy. These missed their lab check: half of 16 in HSE06 were 0.12 to 2.3 eV where the measured activation energy is under 0.09, so a high one doesn't show that the real capture is slow."], "members": [{"member": "(+1/0)", "note": "Its own record has further notes. HSE06's is over 2.5."}, {"member": "(0/-1)", "note": "Its own record has further notes. HSE06's, DD-r²SCAN's and HISS's rest on an extended curve.", "DD-r²SCAN": 0.05}, {"member": "(-1/-2)", "note": "Its own record has further notes.", "DD-r²SCAN": 0.03}]}]}